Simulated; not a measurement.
{"formula": "Cs3KF4", "space_group": "Cmmm", "property": "orbital make-up of the electronic states", "method": {"name": "r²SCAN, with Löwdin's projections of the states", "program": "our DFT code", "known_error": "In our tests on 61 crystals, our DFT code and VASP agreed within 0.05 eV on a centre and 1 point on a share nine times in ten, but another choice of orbitals often changes a share by 10 to 60% of itself, and typically moves a centre by 0.1 eV, or by 0.3 for an early metal's d and 0.7 for a metal's p."}, "notes": ["Our DFT code projects the states on free atoms' orbitals, made orthogonal by Löwdin's method, and our own script averages over energy, so counts and shares are approximate.", "A shell's centre is the mean energy of the middle 80% of its filled states, over all its element's atoms, and its marks are the means around their 10% and 90% points. Its count includes its share of the bonds, so a formally empty shell has one too.", "What a shell has below the lowest energy that is counted, as in the 2s bands of N, O and F, is left out, so its count can be short.", "Energies are from the valence-band top, and states are counted down to −12 eV, or −17 for Cs 5p and K 3p. A shell may have gaps between its marks, so its centre is a mean and needn't be a level. Weight in a distant band can pull a mark far out, and the centre too.", "The shares of the highest filled and the lowest empty state are means over any states that are degenerate with them. Those within 0.3 eV can differ, since a flatter band nearby can outweigh that state.", "The empty d shell of Cs isn't projected on, so the other atoms' shares take in part of that weight.", "These states are calculated without spin–orbit coupling, which would split Cs 5p.", "The remaining notes are on the crystal's structure and ground state.", "The gap of a halide in r²SCAN is typically 25 to 35% too narrow, by our tests."], "caution": "Some of these results are doubtful; see the notes after them.", "values": {"filled_shells": {"Cs 5p": {"electrons_per_atom": 5.9, "centre_eV": -5.45, "lower_mark_eV": -6.1, "upper_mark_eV": -4.5}, "K 3p": {"electrons_per_atom": 6.0, "centre_eV": -10.6, "lower_mark_eV": -10.6, "upper_mark_eV": -10.5}, "F 2p": {"electrons_per_atom": 5.8, "centre_eV": -0.6, "lower_mark_eV": -1.0, "upper_mark_eV": -0.2}}, "shares_within_0.3_eV_of_the_valence_band_top_percent": {"F 2p": 91, "the rest": 9}, "shares_within_0.3_eV_of_the_conduction_band_bottom_percent": {"F 2p": 1, "the rest": 99}, "shares_of_the_highest_filled_state_percent": {"F 2p": 90, "the rest": 10}, "shares_of_the_lowest_empty_state_percent": {"F 2p": 1, "the rest": 99}}, "structure": {"cell": {"a": 8.298, "b": 11.701, "c": 4.138}, "sites": [["Cs", "2a", 0, 0, 0], ["Cs", "4f", 0.25, 0.25, 0.5], ["K", "2b", 0.5, 0, 0], ["F", "4h", 0.2685, 0, 0.5], ["F", "4i", 0, 0.2627, 0]], "relaxed_in": "r²SCAN", "starting_structure": "a calculated one from the Alexandria database"}, "ground_state": {"method": "r²SCAN", "program": "our DFT code", "energy_above_hull_meV_per_atom": 25, "magnetic_order": "none"}, "notes_on_the_results": {"notes": ["The highest energy at which Cs 5p holds most of the states is −4.76 eV, and the next band begins 3.70 eV above that. The highest energy at which K 3p holds most of the states is −10.51 eV, and the next band begins 3.95 eV above that.", "The rest of the states lies in shells that aren't named, such as most elements' outer s, or in no orbital, as between the atoms. At the conduction-band bottom it is so large that the named shells are a poor description. Most metals' empty p shells aren't projected on, so their neighbours' counts and shares take in part of that weight."]}, "run_times": {"this_property": ["Our DFT code, r²SCAN single point with density of states (8 atoms, 96 k-points, 896-point k-mesh for the density of states): 11 s on 16 vCPUs (Intel Xeon)."]}}